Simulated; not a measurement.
{"formula": "C5H5N5O", "space_group": "P2_1/c", "property": "spin–orbit splittings at the band edges", "method": {"name": "r²SCAN with spin–orbit coupling", "program": "dft", "known_error": "In our tests on 11 semiconductors with no atom heavier than tellurium, r²SCAN's split-off energies were typically 5% under the measured ones (in Carrier and Wei, arXiv:cond-mat/0403409), while its gaps are usually too narrow, and its spin splittings have had only one test against measurement (Sakano et al., arXiv:1205.3005)."}, "notes": ["The bands, and so the gap, were made self-consistent with spin–orbit coupling, with no atom moved.", "The crystal has an inversion, which with time reversal keeps every level twofold, so no band's spins are split.", "Coordinates of k are in the reciprocal axes of the conventional cell.", "The remaining notes are on the crystal's structure and ground state.", "In a crystal of molecules, the gap in r²SCAN+rVV10 was typically 35 to 45% narrower than by G₀W₀ in our tests."], "values": {"r²SCAN_gap_without_the_coupling_eV": 3.55, "r²SCAN_gap_with_the_coupling_eV": 3.55, "valence_top_at": "zone-boundary point k = (0.5, 0, 0)", "conduction_bottom_at": "zone-boundary point k = (0.5, 0, 0)", "valence_spin_splitting_meV": 0, "valence_spin_splitting_coefficient_α_eV_Å": 0, "conduction_spin_splitting_meV": 0, "conduction_spin_splitting_coefficient_α_eV_Å": 0}, "structure": {"cell": {"a": 4.979, "b": 8.899, "c": 14.065, "beta": 110.48}, "sites": [["C", "4e", 0.0257, 0.2408, 0.4368], ["C", "4e", 0.0773, 0.7219, 0.4098], ["C", "4e", 0.1233, 0.1681, 0.635], ["C", "4e", 0.2615, 0.6039, 0.6572], ["C", "4e", 0.2783, 0.0938, 0.5817], ["H", "4e", 0.1574, 0.1372, 0.7126], ["H", "4e", 0.1985, 0.6718, 0.2917], ["H", "4e", 0.3404, 0.0855, 0.4412], ["H", "4e", 0.3766, 0.5674, 0.4039], ["H", "4e", 0.3739, 0.5376, 0.7239], ["O", "4e", 0.4573, -0.009, 0.6183], ["N", "4e", 0.0622, 0.7082, 0.6575], ["N", "4e", 0.1187, 0.6893, 0.5096], ["N", "4e", 0.2247, 0.1371, 0.4818], ["N", "4e", 0.2318, 0.6466, 0.3655], ["N", "4e", 0.3064, 0.5872, 0.5707]], "relaxed_in": "r²SCAN+rVV10", "starting_structure": "a measured one from the Crystallography Open Database"}, "ground_state": {"method": "r²SCAN+rVV10", "program": "dft", "energy_above_hull_meV_per_atom": 152, "magnetic_order": "none"}, "notes_on_the_results": {"notes": ["Without the coupling, neither edge is a threefold level that lies clear of the other bands, so no split-off energy is given."]}, "run_times": {"this_property": ["r²SCAN single point, 2 runs (64 atoms): 6 s (16 k-points) and 10 s (60 k-points) on 16 vCPUs (AMD EPYC).", "r²SCAN single point with band energies, 2 runs (64 atoms, 16 k-points): 15 s (bands at 17 k-points) and 35 s (bands at 75 k-points) on 16 vCPUs (Intel Xeon).", "r²SCAN+SOC single point with band energies (64 atoms, 16 k-points, with a search for the band edges over many further k-points): 51 s on 16 vCPUs (Intel Xeon).", "Together these used 31 vCPU-minutes."]}}